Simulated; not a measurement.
{"formula": "SrZrO3", "space_group": "Pnma", "property": "the gap and the moments in a hybrid functional", "method": {"name": "a hybrid functional, starting from the crystal as relaxed in r²SCAN", "program": "dft", "settings": {"hybrid": "r2SCAN0"}, "run_in": "r²SCAN0", "as_run": ["The DFT code calculated the crystal as relaxed in r²SCAN, with no atom moved, in r²SCAN0, which has 25% exact exchange at every range, with the rest of exchange and correlation from r²SCAN."], "in_general": "Bands and any moments are made self-consistent in the hybrid from the ground state's magnetic order, with atoms held and without spin–orbit coupling. The less a crystal screens, the more exact exchange it needs. In our tests against 125 nonmagnetic solids' measured gaps, HSE06 was mostly nearer where PBE0 gave under 5 eV, which averaged 0.5 too wide. PBE0 was nearer above. Beyond 6.5 eV both fell short. The DFT code gives the levels and the moments, and our own scripts find the band edges among them."}, "notes": ["The DFT code calculated the crystal as relaxed in r²SCAN, with no atom moved, in r²SCAN0, which has 25% exact exchange at every range, with the rest of exchange and correlation from r²SCAN."], "values": {"band_gap_by_r²SCAN0_in_eV": 6.47}, "structure": {"cell": {"a": 5.839, "b": 8.209, "c": 5.794}, "sites": [["Sr", "4c", 0.0303, 0.25, 0.4933], ["Zr", "4a", 0, 0, 0], ["O", "4c", 0.4814, 0.25, 0.5744], ["O", "8d", 0.2147, 0.5393, 0.7145]], "relaxed_in": "r²SCAN", "starting_structure": "a measured one from the Crystallography Open Database"}, "notes_on_the_results": {"notes": ["Band gap (r²SCAN0): 6.47 eV, indirect, from the zone-boundary point k = (0.5, 0, 0.5) to Γ. The least direct gap is 6.50 eV, at Γ. r²SCAN's own gap is 4.29 eV, from a point near k = (0, 0.08, 0.12) to Γ, and its least direct gap is 4.31 eV. Here k is in the reciprocal axes of the conventional cell."]}, "run_times": {"this_calculation": ["r²SCAN0 single point with band energies (20 atoms, 24 k-points, bands at 7 k-points): 27 s on 16 vCPUs (AMD EPYC)."]}}